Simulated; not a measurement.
{"formula": "BiSnTaO6", "space_group": "P-31c", "property": "refractive index and optical absorption", "method": {"name": "r²SCAN by independent particles, moved to HSE06's gap, without excitons, local fields, phonons or spin–orbit coupling", "program": "dft", "known_error": "In our tests on 54 crystals with direct gaps over 1.2 eV, it missed the refractive index measured below the gap by 3% on average, while Abbe numbers were about a quarter too high, and absorption near the edge was often only half the measured."}, "notes": ["If p, d or f levels of Bi form a band edge, spin–orbit coupling mixes them, which can brighten a weak or forbidden transition, though not one that parity forbids, and can shrink the spread between polarisations.", "The onsets share the error of HSE06's gap. In our tests on 25 oxides of early transition metals to which it gave 2 to 4 eV, HSE06 missed the measured gap, mostly an edge of absorption, by 0.4 eV on average, and was usually too wide.", "The remaining notes are on the crystal's structure and ground state.", "With spin–orbit coupling a gap in r²SCAN is usually too narrow, so it needn't be nearer the real one than the gap without."], "caution": "Some of these results are doubtful; see the notes after them.", "structure": {"cell": {"a": 5.369, "c": 9.865}, "sites": [["Bi", "2b", 0, 0, 0], ["Sn", "2c", "1/3", "2/3", 0.25], ["Ta", "2d", "2/3", "1/3", 0.25], ["O", "12i", 0.0097, 0.3707, 0.6392]], "relaxed_in": "r²SCAN", "starting_structure": "a calculated one from the Alexandria database"}, "values": {"refractive_index_at_long_wavelengths": 2.19, "electronic_permittivity": 4.8, "refractive_index_at_589_nm": 2.27, "refractive_index_at_589_nm_by_polarisation": {"across c": 2.28, "along c": 2.24}, "birefringence_at_long_wavelengths": 0.048, "birefringence_at_589_nm": 0.044, "abbe_number": 22, "onset_of_direct_absorption_at_1_per_μm_eV": 4.14, "onset_above_band_gap_eV": 0.87, "onset_of_direct_absorption_at_10_per_μm_eV": 4.67, "direct_absorption_at_589_nm_per_μm": 0, "efficiency_of_an_ideal_solar_cell_0.5_μm_thick_by_direct_absorption_percent": 0.9}, "ground_state": {"method": "r²SCAN", "program": "dft", "energy_above_hull_meV_per_atom": 87, "magnetic_order": "none"}, "notes_on_the_results": {"notes": ["Every transition is moved up by 0.75 eV, which makes the least direct gap 3.27 eV, as in HSE06. That is also its band gap.", "The transition across r²SCAN's least direct gap, at Γ, is weak: its Kane energy 2|p|²/m is 0.60 eV, as a mean over polarisations (0.00 across c and 1.8 along c). The first transition at that point whose mean Kane energy is 1 eV or more lies 1.29 eV higher.", "Direct absorption that is under 1 per μm, but can still matter in a thick piece, begins at the least direct gap of 3.27 eV.", "Some polarisation reaches 1 per μm at 3.35 eV, and at 4.50 eV all of them do, a spread of 1.15 eV. By axis, it is first reached at 4.50 eV across c and 3.35 eV along c.", "Up to 10 eV, the mean ε₂, smoothed by 0.1 eV, has a peak of 9.1 at 6.5 eV.", "Spin–orbit coupling, which is left out, narrows the least direct gap by 0.25 eV, and may move the onsets by as much.", "The remaining notes are on the crystal's structure and ground state.", "Without spin–orbit coupling, a wide gap in r²SCAN of an oxide of Bi is typically within about 10% of the measured edge of absorption."]}, "run_times": {"this_property": ["HSE06 single point with band energies (18 atoms, 48 k-points, bands at 2 k-points): 31 s on 16 vCPUs (AMD EPYC).", "r²SCAN single point with independent-particle optics, 2 runs (18 atoms, 75 k-points): 14 s (1 k-point for the optics, 39 empty bands) and 4.3 min (64 empty bands, k·p interpolation between the k-points) on 4 vCPUs (AMD EPYC).", "Together these used 26 vCPU-minutes."]}}